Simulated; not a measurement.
{"step": "Mo(N(CH3)2)4* → Mo(N(CH3)2)3* + N(CH3)2*", "covered_by": "Al*, 9 in the cell, or 5.4 a nm²", "face": "Mo(321)", "about": "Part of a network of reactions for the thermal atomic layer deposition of Mo on itself. The slab was cut from the crystal at rev-vdW-DF2's lattice (a = 3.149 Å), and is 8.2 Å thick, with its lowest 45% of atoms held. It has narrow (110) terraces, between close-packed steps. In rev-vdW-DF2's tests of this slab with Cl, CO and an adatom, a finer k-mesh than the energies' moved an energy of adsorption by up to 0.02 eV (0.9%), a wider cell (where the site was the same) by 0.010 eV (0.5%), and more held layers by 0.007 eV (0.4%), where the percentages are of those energies' mean size.", "method": "Plane-wave PAW DFT in our DFT code. rev-vdW-DF2 made the structures and vibrations, from starts that learned potentials proposed, and r²SCAN+rVV10, optB88-vdW and RPBE are single points on those structures. optB88-vdW is close kin to rev-vdW-DF2, so their agreement shows little. RPBE has no dispersion, so it binds large fragments too weakly, to the slab and to each other. A star marks what is adsorbed. Energies are electronic, with no zero-point energy unless they say so. PET-MAD ran with D3 dispersion. The slab is Mo99, with its lowest 45 atoms held, in a cell of 1.67 nm² by 27.5 Å, with a dipole correction. Its k-mesh is 2×2 shifted for structures and 2×2 shifted for energies, which are extrapolated from a Gaussian smearing of 0.2 eV. Each energy had a search for lower electronic states. rev-vdW-DF2's also tested for a magnet, and the other methods have spin only where it found one. In a bond or a structure the slab's atoms are marked (s) and the layer's (l), and z is from the slab's highest atom under the layer alone. Atoms count as bonded within 1.22 times the sum of their covalent radii plus 0.1 Å, and hollows of different stacking aren't told apart. Wavenumbers are with the slab held still, so by the reduced mass the stretch of a bond to one of its atoms is too low, by up to about half where that atom is much the lighter. The layer is held still too, so the stretch of a heavy atom's bond to one of its light atoms can be several times too low. The layer serves as the surface. Its atoms stay near their places in the lowest arrangement found in which all touch the slab, and none of the slab's moves by over about 1.8 Å. Each energy is taken against that layer alone. Whatever the equation names is added to the whole layer. Whether such a layer would form, or last at a process's temperature, isn't tested here. Each reactant and product is at its lowest found, in a cell of its own with the whole layer.", "the_layer_alone_in_rev-vdW-DF2": {"copies_by_their_bonds": {"Al to 6 Mo": 9}, "contacts_of_bonding_length_between_copies": {"Al–Al": 9}}, "search": "The learned potential PET-MAD began 18 scans and 40 guesses with the bonds half made, and refined the lowest. DFT tried 3 of its lowest paths, and a lower one may exist. Moves between sites are taken to be faster than the step.", "known_errors": ["Against 15 barriers of small molecules on Ru, Rh, Ir and NiAl, derived from measurements (three are those of functionals that match molecular beams, one of them RPBE), the mean absolute error was 0.41 eV (46% of the mean size) in rev-vdW-DF2, 0.50 (55%) in r²SCAN+rVV10, 0.35 (39%) in optB88-vdW and 0.16 (18%) in RPBE. On average rev-vdW-DF2 put the 7 from the gas 0.56 eV (77%) too low, the 5 splittings on the surface 0.29 eV (31%) too low and the 3 recombinations 0.28 eV (22%) too high. In rev-vdW-DF2, 29 differences between them of over 0.2 eV (0.87 on average) were 58% off, and 86% had the right sign. So rev-vdW-DF2 missed our pass mark (0.2 eV and 25%, with differences under 50% off and 85% right in sign). RPBE met it. Trends between faces are barely tested. No measured case had a halogen, a precursor or a large ligand, or was on Mo or a silicide.", "In all 26 whole reactions that were checked against tabulated enthalpies (of metal halides, carbonyls and RuO₄), all four methods put the way from the gaseous precursor to the film too far uphill, by a mean 1.6 to 1.9 eV a molecule (47% to 57% of the mean size). Their spread doesn't show this error, and how it's shared among the steps is unknown.", "That check is of clean faces. Among spectators only two values were checked, water's binding among O on Ru and CO's barrier to burning among O on Rh (with 0.44 of a layer, against the measured 0.5), and the mean absolute error was 0.18 eV (20% of the mean size) in rev-vdW-DF2, 0.33 (37%) in r²SCAN+rVV10, 0.18 (21%) in optB88-vdW and 0.27 (30%) in RPBE. These are too few for a pass.", "A lower arrangement may exist. A fragment that is no step's reactant has seldom had such a start.", "Of 161 random states and tops on covered faces, a search twice as long from another seed found one lower by over 0.1 eV for 29 (18%), by 1.12 eV at most, and only a higher one for 25. It found one for 1 of the 2 that had none.", "In 14 random cases with no spin in the narrower cells, VASP's r²SCAN+rVV10 gave the saddles' heights over their two ends within 0.008 eV of this program's on average (1.0% of their mean size), and 0.04 eV at worst."], "outcome": "The top is a saddle that was converged on DFT's forces, with a negative curvature along its mode. DFT relaxations from its two sides gave the structures before and after it. Those could stop at 0.05 eV/Å, so either may be a shelf and no true minimum.", "top_above_the_reactants_eV": {"covered": {"rev-vdW-DF2": 0.14, "r²SCAN+rVV10": 0.16, "optB88-vdW": 0.08, "RPBE": -0.06, "range": "0.22 eV, 200% of their mean size (0.08 eV without RPBE)"}}, "top_above_the_free_molecule_eV": {"covered": {"rev-vdW-DF2": -2.62, "r²SCAN+rVV10": -2.87, "optB88-vdW": -2.67, "RPBE": 0.31, "range": "3.18 eV, 150% of their mean size (0.25 eV without RPBE)", "signs": "differ, but only by RPBE's"}}, "rates": {"about": "By transition-state theory, at kT/h over the highest in free energy of the top and the two sides, with no tunnelling, diffusion or count of equivalent paths. Where two fragments meet, a constant is per site, and is to be multiplied by both coverages. The adsorbate's atoms vibrate harmonically on a rigid slab, with imaginary modes and those under 50 cm⁻¹ raised to that, which understates the entropy of what is loosely bound. They leave out the layer's own vibrations and the entropy of its arrangements. The products apart have no energy here, so no rise to them is counted.", "°C": [200, 300, 400], "forward": {"rev-vdW-DF2_zero_point_change_to_the_top_eV": 0.0, "rev-vdW-DF2_prefactor_over_the_top_at_300_°C_per_s": "1.9e+13", "log10_rate_constant_per_s": {"rev-vdW-DF2": [11.8, 12.1, 12.3], "r²SCAN+rVV10": [11.6, 11.9, 12.2], "optB88-vdW": [12.4, 12.6, 12.8], "RPBE": [13.0, 13.1, 13.1], "range": [1.4, 1.2, 0.9], "range_without_RPBE": [0.8, 0.7, 0.6]}}, "from_the_gas": {"about": "Of an ideal gas that is trapped at every collision, and then either leaves or takes this step, on 15 sites a nm².", "collisions_per_site_and_s_at_10_Pa": [4900.0, 4400.0, 4100.0], "log10_chance_per_collision": {"rev-vdW-DF2": [0.0, 0.0, 0.0], "r²SCAN+rVV10": [0.0, 0.0, 0.0], "optB88-vdW": [0.0, 0.0, 0.0], "RPBE": [-14.4, -13.5, -12.8], "range": [14.4, 13.5, 12.8], "range_without_RPBE": [0.0, 0.0, 0.0]}}}, "in_rev-vdW-DF2": {"apart": {"Mo(N(CH3)2)4*": "Mo to 2 Al and 2 Mo; N to 1 Mo (×2); N to 1 Al; C to 1 Mo; H to 1 Mo (×2)"}, "along_the_path": {"before": {"eV_against_the_top_on_the_structures_mesh": -0.13, "parting_Mo1–N6_Å": 2.38, "bonded": "Mo to 2 Al and 2 Mo; N to 1 Al; N to 1 Mo (×2); C to 1 Mo; H to 1 Mo"}, "top": {"eV_against_the_top_on_the_structures_mesh": 0.0, "parting_Mo1–N6_Å": 3.1, "bonded": "Mo to 2 Al and 2 Mo; N to 1 Al; N to 1 Mo (×2)"}, "after": {"eV_against_the_top_on_the_structures_mesh": -0.16, "parting_Mo1–N6_Å": 4.14, "bonded": "Mo to 1 Al and 2 Mo; N to 1 Al; N to 1 Mo (×2)"}}, "at_the_top": {"bonds_to_the_slab_Å": {"Mo1–Al(l)": [2.53, 3.26], "Mo1–Mo(s)": [2.78, 2.85], "N6–Al(l)": [1.89], "N24–Mo(s)": [2.23], "N33–Mo(s)": [2.26]}, "own_bonds_Å": {"C2–N6": 1.46, "N6–C7": 1.47, "Mo1–C11": 2.64, "Mo1–N15": 1.96, "C11–N15": 1.45, "N15–C16": 1.44, "Mo1–N24": 2.15, "C20–N24": 1.47, "N24–C25": 1.48, "Mo1–N33": 2.14, "C29–N33": 1.47, "N33–C34": 1.47}, "bader_charge_e": -1.57, "bader_charges_e": {"Mo1": 0.68, "C2": 0.33, "N6": -1.33, "C7": 0.32, "C11": 0.31, "N15": -1.04, "C16": 0.35, "C20": 0.3, "N24": -1.07, "C25": 0.3, "C29": 0.28, "N33": -1.1, "C34": 0.27}, "work_function_eV": {"the_layer_alone": 4.58, "with_it": 3.54}, "wavenumbers_cm-1": "30i 60 68 74 76 99 116 128 140 148 154 162 172 183 190 201 207 214 217 239 250 256 267 283 288 296 300 314 320 336 381 387 397 413 468 512 518 532 559 884 902 913 919 978 990 1028 1034 1045 1047 1061 1066 1082 1087 1091 1096 1101 1111 1116 1157 1165 1170 1207 1224 1356 1364 1368 1379 1383 1383 1390 1394 1401 1402 1404 1408 1411 1415 1416 1424 1428 1431 1434 1436 1443 1456 1460 1462 2795 2801 2832 2842 2844 2849 2860 2864 2864 2877 2879 2890 2898 2900 2910 2914 2931 2984 2987 2995 3006 3030 3042 3126", "structure_Å": "Mo1 0.00 0.00 2.58; C2 -3.97 0.01 3.76; H3 -4.17 -1.03 3.49; H4 -4.95 0.54 3.75; H5 -3.61 0.02 4.81; N6 -3.01 0.67 2.87; C7 -3.01 2.08 3.25; H8 -2.30 2.67 2.65; H9 -2.75 2.20 4.32; H10 -4.01 2.54 3.10; C11 -0.12 0.54 5.17; H12 -0.15 -0.54 4.88; H13 -1.04 0.74 5.76; H14 0.76 0.67 5.82; N15 -0.06 1.37 3.98; C16 0.02 2.79 4.25; H17 -0.09 3.36 3.32; H18 1.00 3.05 4.70; H19 -0.77 3.11 4.96; C20 2.88 -1.23 2.99; H21 2.61 -1.44 4.05; H22 3.96 -1.05 2.94; H23 2.68 -2.10 2.38; N24 2.15 -0.05 2.49; C25 2.78 1.07 3.24; H26 2.75 0.87 4.33; H27 2.28 2.02 3.05; H28 3.84 1.17 2.94; C29 0.14 -2.96 3.00; H30 -0.23 -3.99 2.82; H31 0.16 -2.80 4.10; H32 1.15 -2.90 2.60; N33 -0.76 -1.99 2.35; C34 -2.10 -2.44 2.76; H35 -2.88 -1.78 2.37; H36 -2.21 -2.49 3.86; H37 -2.28 -3.47 2.37; Mo(s) -0.58 -1.31 0.20; Mo(s) 1.71 0.14 0.31; Al(l) -0.47 1.76 0.82; Al(l) -2.83 0.36 1.01"}}, "notes": ["On the clean face's lowest proposed path DFT found no saddle, as it only falls towards the products, so there is no top to compare.", "Where a top lies below the reactants or the products, the barrier is only the rise to the higher of those.", "In RPBE the reactant lies above the free molecule at this structure, so barriers and rates from that state mean little there."], "doubts": ["Some of these results are doubtful; see the notes after them."], "notes_on_the_results": {"doubts": ["In rev-vdW-DF2 1 of 4 starts of Mo(N(CH3)2)4* on the clean face didn't stay as they were. The lowest of those became Mo(N(CH3)2)2* + 2 N(CH3)2*, 1.67 eV below the given state, which may be short-lived."]}, "run_times": ["a search for a fragment's layers with the learned potential PET-MAD (135 atoms): 2,510 s on 16 vCPUs (Intel Xeon).", "anneals by molecular dynamics, and relaxations with a learned potential, and not DFT (108 atoms): 92 s on one shared H100.", "relaxations with a learned potential, and not DFT (108 atoms): 2 s on one shared H100.", "rev-vdW-DF2 relaxation of a slab in our DFT code, 2 runs (108 atoms): 187 to 347 s each on 16 vCPUs (Intel Xeon).", "rev-vdW-DF2 single point on a slab in our DFT code, with a search for lower electronic states, 4 runs (108 to 145 atoms): 54 to 1,024 s each on 16 vCPUs (AMD EPYC, Intel Xeon).", "a search for a fragment's poses with the learned potential PET-MAD (145 atoms): 2,141 s on 16 vCPUs (Intel Xeon).", "a search for a step's saddles with the learned potential PET-MAD (145 atoms): 1,069 s on 16 vCPUs (AMD EPYC).", "rev-vdW-DF2 search for a saddle and its ends in our DFT code, with the learned potential PET-MAD choosing the steps (145 atoms): 9,069 s on 16 vCPUs (Intel Xeon).", "r²SCAN+rVV10 single point on a slab in our DFT code, with a search for lower electronic states, 2 runs (108 to 145 atoms): 397 to 547 s each on 16 vCPUs (AMD EPYC, Intel Xeon).", "optB88-vdW single point on a slab in our DFT code, with a search for lower electronic states, 2 runs (108 to 145 atoms): 67 to 81 s each on 16 vCPUs (AMD EPYC).", "RPBE single point on a slab in our DFT code, with a search for lower electronic states, 2 runs (108 to 145 atoms): 60 to 84 s each on 16 vCPUs (Intel Xeon).", "rev-vdW-DF2 force constants of an adsorbate by finite differences in our DFT code, 7 runs (145 atoms): 1,084 to 5,001 s each on 16 vCPUs (AMD EPYC, Intel Xeon)."]}